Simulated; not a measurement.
{"material": "amorphous Si₀.₉Ge₀.₁O₂ on Si", "family": "amorphous insulators on silicon, germanium and other cubic channels", "design": {"channel": "Si", "host": "Si", "guest": "Ge", "share": 0.1, "nitrogen": 0}, "what": "one periodic stack of amorphous Si₀.₉Ge₀.₁O₂ and Si(001), with two interfaces", "formula": "Ge4O100Si126", "method": "A stack is periodic, with two abrupt interfaces on Si(001), and has no native oxide, interlayer, hydrogen or fixed charge. The insulator has just enough extra anions to take the electrons of the faces' cut bonds. The insulator was melted and quenched between the faces by the learned potential PET-MAD, with every mass set to 25 u, under restraints that keep the channel whole, its back bonds free of anions, the anions apart and the film unpolarised. Then r²SCAN relaxed it for up to about eight steps at one k-point, with the channel's inner planes held, and lined up the two sides by the potentials at their atoms. The insulator's edges are medians over 6 cells of the glass alone, which PET-MAD quenched and r²SCAN relaxed. They are from PBE0 with 1/ε∞ of exact exchange, in one snapshot of PET-MAD's zero-point and 300 K vibrations. The channel's edges are HSE06's at r²SCAN's lattice, with the valence edge raised as spin–orbit coupling raises r²SCAN's. The code is our DFT code, but for the channel's lattice and spin–orbit shift and the glass's ε∞, which are VASP's.", "check_against_measurements": {"summary": "This method failed its check, against internal photoemission from one group on 12 channels and photoemission from seven groups on silicon. Between channels, a change in the insulator's conduction edge over the channel's valence edge was 0.68 eV off (root mean square), where 0.5 was allowed and predicting no change gives 0.70. A change of insulator was 0.69 eV off for electrons, against 0.64, and 0.87 for holes, against 0.92. Without silica, both were about twice as far off as predicting no change. Against internal photoemission, the conduction edges of insulators other than silica lay 0.5 eV too low on silicon, on average, and 0.5 eV too high on germanium. Barriers for holes were 0.7 eV too high on average, and Al₂O₃'s and HfO₂'s on silicon 0.9 to 2.3 eV too high. Nine of the alloy channels weren't compared, SiGe among them. The channel's gap, which the barrier for electrons subtracts, is unchecked, as are the density, the permittivity and the bonds.", "properties": {}}, "caveats": ["The potential feels no long-range field, and it sets where the ions near the interface end up, and so the interface's dipole. Melting eight pairs again in r²SCAN moved their mean barriers by up to 0.7 eV, and the standard errors leave that out.", "A stack has a gap if r²SCAN gives it over 0.3 eV at its one k-point. The others are averaged in, and the mean is unsound if they are the majority.", "By our own rule, a cell is partly crystallised if its cations' strongest Bragg peak is over half a perfect crystal's. Glassy ones have 0.15 to 0.4 of it, and some lie between.", "The hybrid's gaps of these glasses can miss those of real films by about 2 eV either way. Silica's is 9.9 eV against a measured 8.9 (Afanas'ev and Stesmans, 2000)."], "against_photoemission": "This very pair wasn't compared. In the check's SiO₂ on Si, the insulator's conduction edge over the channel's valence edge is 0.11 eV below the median of 3 series of measurements (whose values span 0.2 eV), and the barrier for holes is 1.13 eV above the median of 5 series of measurements (whose values span 0.5 eV). This design may miss by another amount.", "this_stack": {"electron_barrier_ev": 3.236, "hole_barrier_ev": 4.894, "r2scan_gap_at_one_k_point_ev": 0.45}, "mean_of_all_stacks": {"electron_barrier_ev": null, "hole_barrier_ev": null, "percent_with_a_gap": 40.0}, "partly_crystallised": false, "strongest_bragg_peak_of_the_cations": 0.186, "mean_atom_of_the_channel_faces": {"bonds_to_insulator_anions": 2.125, "bonds_to_insulator_cations": 0.0, "bonds_along_the_face": 0.0, "share_with_under_four_bonds": 0.0}, "largest_force_left_ev_angstrom": 0.093, "quench_ps": 13.8, "structure_from_learned_potential": {"lattice_angstrom": [[10.88, 0.0, 0.0], [0.0, 10.88, 0.0], [0.0, 0.0, 31.657]], "sites_fractional": [["Si", 0.9897, 0.9696, 0.4242], ["Si", 0.2666, 0.2453, 0.4305], ["Si", 0.0117, 0.5649, 0.4377], ["Si", 0.247, 0.7273, 0.4248], ["Si", 0.5255, 0.015, 0.4283], ["Si", 0.7316, 0.2203, 0.4314], ["Si", 0.4673, 0.4604, 0.4315], ["Si", 0.776, 0.7763, 0.4261], ["Si", 0.121, 0.3572, 0.3915], ["Si", 0.3789, 0.1169, 0.3865], ["Si", 0.1326, 0.8668, 0.3831], ["Si", 0.3825, 0.6121, 0.3857], ["Si", 0.6265, 0.3697, 0.3904], ["Si", 0.8772, 0.1209, 0.3878], ["Si", 0.6264, 0.8739, 0.386], ["Si", 0.8786, 0.6319, 0.3849], ["Si", 0.9972, 0.2469, 0.3442], ["Si", 0.252, 0.9997, 0.343], ["Si", 0.0016, 0.7503, 0.3409], ["Si", 0.2442, 0.4935, 0.3453], ["Si", 0.5012, 0.2498, 0.3444], ["Si", 0.7507, 0.0, 0.3434], ["Si", 0.5012, 0.7467, 0.3442], ["Si", 0.7492, 0.4982, 0.346], ["Si", 0.125, 0.125, 0.3007], ["Si", 0.375, 0.375, 0.3007], ["Si", 0.125, 0.625, 0.3007], ["Si", 0.375, 0.875, 0.3007], ["Si", 0.625, 0.125, 0.3007], ["Si", 0.875, 0.375, 0.3007], ["Si", 0.625, 0.625, 0.3007], ["Si", 0.875, 0.875, 0.3007], ["Si", 0.0, 0.0, 0.2578], ["Si", 0.25, 0.25, 0.2578], ["Si", 0.0, 0.5, 0.2578], ["Si", 0.25, 0.75, 0.2578], ["Si", 0.5, 0.0, 0.2578], ["Si", 0.75, 0.25, 0.2578], ["Si", 0.5, 0.5, 0.2578], ["Si", 0.75, 0.75, 0.2578], ["Si", 0.125, 0.375, 0.2148], ["Si", 0.375, 0.125, 0.2148], ["Si", 0.125, 0.875, 0.2148], ["Si", 0.375, 0.625, 0.2148], ["Si", 0.625, 0.375, 0.2148], ["Si", 0.875, 0.125, 0.2148], ["Si", 0.625, 0.875, 0.2148], ["Si", 0.875, 0.625, 0.2148], ["Si", 0.0, 0.25, 0.1718], ["Si", 0.25, 0.0, 0.1718], ["Si", 0.0, 0.75, 0.1718], ["Si", 0.25, 0.5, 0.1718], ["Si", 0.5, 0.25, 0.1718], ["Si", 0.75, 0.0, 0.1718], ["Si", 0.5, 0.75, 0.1718], ["Si", 0.75, 0.5, 0.1718], ["Si", 0.125, 0.125, 0.1289], ["Si", 0.375, 0.375, 0.1289], ["Si", 0.125, 0.625, 0.1289], ["Si", 0.375, 0.875, 0.1289], ["Si", 0.625, 0.125, 0.1289], ["Si", 0.875, 0.375, 0.1289], ["Si", 0.625, 0.625, 0.1289], ["Si", 0.875, 0.875, 0.1289], ["Si", 0.9924, 0.0081, 0.0871], ["Si", 0.2538, 0.2491, 0.0861], ["Si", 0.9914, 0.5052, 0.0863], ["Si", 0.2523, 0.7554, 0.085], ["Si", 0.5012, 0.9954, 0.0838], ["Si", 0.7459, 0.2563, 0.0864], ["Si", 0.4967, 0.5049, 0.0844], ["Si", 0.747, 0.7509, 0.084], ["Si", 0.1263, 0.3831, 0.0484], ["Si", 0.3771, 0.1232, 0.0414], ["Si", 0.1226, 0.8894, 0.0463], ["Si", 0.3839, 0.6381, 0.0395], ["Si", 0.6087, 0.3649, 0.0443], ["Si", 0.874, 0.139, 0.0437], ["Si", 0.6293, 0.8755, 0.0376], ["Si", 0.863, 0.6214, 0.0397], ["Si", 0.0177, 0.2558, 0.0032], ["Si", 0.2146, 0.0336, 0.0002], ["Si", 0.0169, 0.7456, 0.0066], ["Si", 0.2236, 0.5317, 0.0074], ["Si", 0.5183, 0.2252, 0.9961], ["Si", 0.7379, 0.0315, 0.9997], ["Si", 0.527, 0.735, 0.9894], ["Si", 0.7558, 0.5545, 0.9746], ["O", 0.5804, 0.6844, 0.8027], ["Si", 0.1751, 0.3436, 0.7163], ["Si", 0.1654, 0.0625, 0.498], ["O", 0.8491, 0.3371, 0.5543], ["O", 0.1148, 0.2631, 0.6774], ["Si", 0.8521, 0.3416, 0.9276], ["Ge", 0.5664, 0.0685, 0.8444], ["Ge", 0.392, 0.2716, 0.8994], ["O", 0.7555, 0.8349, 0.8167], ["O", 0.762, 0.496, 0.4995], ["O", 0.1669, 0.8566, 0.728], ["O", 0.6968, 0.1015, 0.8118], ["O", 0.7487, 0.235, 0.7416], ["O", 0.7619, 0.1526, 0.5966], ["O", 0.4419, 0.2678, 0.9567], ["Si", 0.3484, 0.5006, 0.8413], ["O", 0.8533, 0.5151, 0.7787], ["Si", 0.4939, 0.0048, 0.757], ["Si", 0.8607, 0.4509, 0.83], ["O", 0.1322, 0.2678, 0.7567], ["O", 0.5223, 0.1881, 0.8758], ["O", 0.1587, 0.9563, 0.8723], ["Si", 0.7719, 0.6957, 0.5941], ["O", 0.2653, 0.1574, 0.9019], ["Si", 0.51, 0.4584, 0.5282], ["Si", 0.9546, 0.6969, 0.921], ["O", 0.881, 0.412, 0.8854], ["O", 0.8289, 0.3499, 0.6407], ["O", 0.0774, 0.2297, 0.8361], ["Si", 0.8759, 0.0669, 0.9181], ["O", 0.1882, 0.8037, 0.812], ["O", 0.3112, 0.7764, 0.4682], ["Si", 0.3146, 0.8451, 0.7242], ["O", 0.7413, 0.5367, 0.8443], ["O", 0.0825, 0.0884, 0.54], ["Si", 0.3679, 0.3152, 0.5922], ["O", 0.5849, 0.9436, 0.8804], ["O", 0.4976, 0.4874, 0.8415], ["O", 0.1478, 0.6234, 0.4384], ["O", 0.1192, 0.4809, 0.709], ["O", 0.3899, 0.406, 0.5522], ["Si", 0.0709, 0.1686, 0.7896], ["Si", 0.442, 0.4056, 0.6834], ["Si", 0.8537, 0.6128, 0.7424], ["O", 0.3002, 0.5601, 0.8858], ["O", 0.8084, 0.3145, 0.818], ["O", 0.3217, 0.3539, 0.7087], ["O", 0.8579, 0.7686, 0.6267], ["O", 0.1215, 0.6394, 0.0025], ["O", 0.9289, 0.1376, 0.7794], ["O", 0.0157, 0.4622, 0.8264], ["Si", 0.1353, 0.2366, 0.6294], ["O", 0.7363, 0.7154, 0.4715], ["O", 0.9592, 0.6088, 0.4832], ["O", 0.4742, 0.7994, 0.9465], ["O", 0.3826, 0.9771, 0.7229], ["O", 0.2465, 0.4851, 0.9599], ["O", 0.2724, 0.9699, 0.5141], ["O", 0.5663, 0.0139, 0.6099], ["Si", 0.7932, 0.1966, 0.7893], ["O", 0.0834, 0.702, 0.6715], ["Si", 0.8902, 0.9026, 0.6438], ["O", 0.9082, 0.761, 0.8786], ["O", 0.8101, 0.2003, 0.9189], ["Si", 0.5118, 0.7141, 0.5711], ["O", 0.2192, 0.3265, 0.6027], ["O", 0.3778, 0.7874, 0.7655], ["O", 0.0323, 0.4185, 0.4296], ["O", 0.973, 0.7066, 0.743], ["Si", 0.1687, 0.0514, 0.9112], ["O", 0.6413, 0.7652, 0.5893], ["O", 0.8389, 0.9908, 0.8766], ["O", 0.9668, 0.8992, 0.6869], ["O", 0.8403, 0.62, 0.9398], ["O", 0.318, 0.6032, 0.8063], ["O", 0.6257, 0.1185, 0.4427], ["Si", 0.1166, 0.3698, 0.8458], ["Si", 0.1858, 0.5157, 0.9145], ["O", 0.8161, 0.9914, 0.9583], ["O", 0.6223, 0.6214, 0.9792], ["O", 0.5513, 0.5841, 0.5509], ["Si", 0.0519, 0.0684, 0.5882], ["O", 0.2214, 0.1844, 0.4759], ["O", 0.4964, 0.5022, 0.4796], ["O", 0.342, 0.7671, 0.6818], ["O", 0.153, 0.0447, 0.7922], ["O", 0.3998, 0.1762, 0.5804], ["O", 0.8807, 0.8773, 0.44], ["O", 0.1324, 0.3888, 0.8962], ["Si", 0.8665, 0.8719, 0.8475], ["O", 0.6003, 0.8986, 0.7554], ["O", 0.0673, 0.0039, 0.4664], ["O", 0.1249, 0.153, 0.9953], ["O", 0.3649, 0.3539, 0.441], ["O", 0.4472, 0.8069, 0.5373], ["O", 0.5618, 0.3606, 0.7085], ["O", 0.6118, 0.3485, 0.5325], ["Si", 0.7524, 0.3576, 0.5159], ["O", 0.257, 0.3896, 0.8268], ["O", 0.9862, 0.7943, 0.959], ["O", 0.4395, 0.3562, 0.6347], ["Si", 0.123, 0.9299, 0.8239], ["Si", 0.607, 0.5915, 0.8427], ["O", 0.9643, 0.9623, 0.6031], ["Si", 0.6245, 0.2271, 0.715], ["O", 0.4186, 0.6929, 0.6094], ["Si", 0.8222, 0.63, 0.5016], ["O", 0.9671, 0.3284, 0.9622], ["O", 0.6262, 0.1246, 0.9867], ["Si", 0.3247, 0.7487, 0.8115], ["O", 0.4559, 0.0224, 0.8062], ["Ge", 0.4044, 0.018, 0.5996], ["Si", 0.8492, 0.2694, 0.5992], ["O", 0.5959, 0.6749, 0.8855], ["Si", 0.3783, 0.874, 0.4983], ["O", 0.9789, 0.9052, 0.8172], ["Si", 0.8596, 0.4954, 0.6487], ["O", 0.6418, 0.1767, 0.6674], ["O", 0.7699, 0.9808, 0.6532], ["O", 0.4526, 0.554, 0.6807], ["O", 0.8347, 0.6874, 0.5479], ["O", 0.2243, 0.9772, 0.953], ["Si", 0.1127, 0.5598, 0.665], ["O", 0.4775, 0.9534, 0.4722], ["O", 0.2459, 0.5623, 0.6424], ["O", 0.8455, 0.5439, 0.6958], ["O", 0.0055, 0.5029, 0.6349], ["O", 0.1674, 0.092, 0.6198], ["O", 0.7834, 0.2657, 0.4774], ["Ge", 0.5081, 0.807, 0.8911], ["O", 0.0777, 0.6176, 0.9141], ["O", 0.3882, 0.7976, 0.8547], ["Si", 0.6679, 0.7842, 0.779], ["O", 0.0235, 0.0838, 0.9216], ["O", 0.767, 0.5601, 0.615], ["O", 0.995, 0.2119, 0.6042], ["O", 0.5342, 0.1377, 0.7398], ["Si", 0.0456, 0.7913, 0.71], ["Si", 0.3659, 0.6463, 0.654], ["O", 0.7402, 0.7104, 0.7425], ["O", 0.7476, 0.4128, 0.9582], ["Si", 0.6791, 0.0798, 0.6321]]}, "structure_after_r2scan": {"lattice_angstrom": [[10.88, 0.0, 0.0], [0.0, 10.88, 0.0], [0.0, 0.0, 31.657]], "sites_fractional": [["Si", 0.9877, 0.9704, 0.4246], ["Si", 0.2667, 0.2444, 0.4298], ["Si", 0.0091, 0.5616, 0.4367], ["Si", 0.2443, 0.7256, 0.4244], ["Si", 0.5243, 0.0119, 0.4276], ["Si", 0.7278, 0.2178, 0.4311], ["Si", 0.4625, 0.4617, 0.431], ["Si", 0.7762, 0.7757, 0.4257], ["Si", 0.1212, 0.3548, 0.3904], ["Si", 0.3787, 0.1153, 0.3862], ["Si", 0.132, 0.8686, 0.384], ["Si", 0.3789, 0.6113, 0.385], ["Si", 0.6246, 0.3705, 0.3913], ["Si", 0.8759, 0.1213, 0.388], ["Si", 0.6256, 0.8711, 0.3857], ["Si", 0.8768, 0.6311, 0.3842], ["Si", 0.9963, 0.246, 0.3438], ["Si", 0.2509, 0.9991, 0.3427], ["Si", 0.0021, 0.7506, 0.3413], ["Si", 0.2419, 0.4914, 0.3449], ["Si", 0.5009, 0.2499, 0.3444], ["Si", 0.7501, 0.9992, 0.3434], ["Si", 0.4995, 0.7454, 0.3437], ["Si", 0.7477, 0.4971, 0.3456], ["Si", 0.125, 0.125, 0.3007], ["Si", 0.375, 0.375, 0.3007], ["Si", 0.125, 0.625, 0.3007], ["Si", 0.375, 0.875, 0.3007], ["Si", 0.625, 0.125, 0.3007], ["Si", 0.875, 0.375, 0.3007], ["Si", 0.625, 0.625, 0.3007], ["Si", 0.875, 0.875, 0.3007], ["Si", 0.0, 0.0, 0.2578], ["Si", 0.25, 0.25, 0.2578], ["Si", 0.0, 0.5, 0.2578], ["Si", 0.25, 0.75, 0.2578], ["Si", 0.5, 0.0, 0.2578], ["Si", 0.75, 0.25, 0.2578], ["Si", 0.5, 0.5, 0.2578], ["Si", 0.75, 0.75, 0.2578], ["Si", 0.125, 0.375, 0.2148], ["Si", 0.375, 0.125, 0.2148], ["Si", 0.125, 0.875, 0.2148], ["Si", 0.375, 0.625, 0.2148], ["Si", 0.625, 0.375, 0.2148], ["Si", 0.875, 0.125, 0.2148], ["Si", 0.625, 0.875, 0.2148], ["Si", 0.875, 0.625, 0.2148], ["Si", 0.0, 0.25, 0.1718], ["Si", 0.25, 0.0, 0.1718], ["Si", 0.0, 0.75, 0.1718], ["Si", 0.25, 0.5, 0.1718], ["Si", 0.5, 0.25, 0.1718], ["Si", 0.75, 0.0, 0.1718], ["Si", 0.5, 0.75, 0.1718], ["Si", 0.75, 0.5, 0.1718], ["Si", 0.125, 0.125, 0.1289], ["Si", 0.375, 0.375, 0.1289], ["Si", 0.125, 0.625, 0.1289], ["Si", 0.375, 0.875, 0.1289], ["Si", 0.625, 0.125, 0.1289], ["Si", 0.875, 0.375, 0.1289], ["Si", 0.625, 0.625, 0.1289], ["Si", 0.875, 0.875, 0.1289], ["Si", 0.9925, 0.0087, 0.0872], ["Si", 0.2525, 0.2501, 0.0866], ["Si", 0.9907, 0.5061, 0.0865], ["Si", 0.2513, 0.7563, 0.0851], ["Si", 0.5011, 0.9958, 0.0842], ["Si", 0.7466, 0.2556, 0.0865], ["Si", 0.4948, 0.5076, 0.0845], ["Si", 0.7465, 0.7515, 0.0841], ["Si", 0.126, 0.3842, 0.0489], ["Si", 0.3749, 0.1231, 0.0428], ["Si", 0.1225, 0.8909, 0.046], ["Si", 0.3815, 0.6392, 0.0393], ["Si", 0.6007, 0.3595, 0.0458], ["Si", 0.8743, 0.1391, 0.0435], ["Si", 0.6282, 0.8763, 0.0379], ["Si", 0.8633, 0.6239, 0.04], ["Si", 0.0177, 0.2576, 0.0042], ["Si", 0.2131, 0.0357, 0.0001], ["Si", 0.0163, 0.7467, 0.0073], ["Si", 0.2214, 0.5324, 0.008], ["Si", 0.5165, 0.2219, 0.9966], ["Si", 0.737, 0.0317, 0.0006], ["Si", 0.5239, 0.7373, 0.9909], ["Si", 0.7542, 0.5608, 0.9761], ["O", 0.5721, 0.6872, 0.8039], ["Si", 0.1625, 0.3503, 0.7146], ["Si", 0.1631, 0.0635, 0.4978], ["O", 0.8287, 0.3436, 0.5547], ["O", 0.0873, 0.2783, 0.6766], ["Si", 0.8487, 0.3456, 0.9298], ["Ge", 0.5595, 0.0706, 0.845], ["Ge", 0.3864, 0.2731, 0.9009], ["O", 0.7483, 0.8364, 0.8184], ["O", 0.7456, 0.4923, 0.4955], ["O", 0.1572, 0.8641, 0.7268], ["O", 0.6913, 0.1051, 0.8132], ["O", 0.734, 0.2546, 0.7466], ["O", 0.7496, 0.1552, 0.597], ["O", 0.4313, 0.2568, 0.9583], ["Si", 0.341, 0.5043, 0.8421], ["O", 0.8503, 0.5192, 0.7811], ["Si", 0.4873, 0.0045, 0.7575], ["Si", 0.8555, 0.4555, 0.833], ["O", 0.1242, 0.2749, 0.7557], ["O", 0.5161, 0.1915, 0.8758], ["O", 0.1507, 0.9632, 0.8714], ["Si", 0.7669, 0.6917, 0.5932], ["O", 0.2593, 0.1602, 0.9014], ["Si", 0.4954, 0.4617, 0.5269], ["Si", 0.9502, 0.7011, 0.9216], ["O", 0.8751, 0.4205, 0.8883], ["O", 0.8217, 0.3526, 0.6412], ["O", 0.0708, 0.2341, 0.8354], ["Si", 0.8711, 0.0707, 0.9189], ["O", 0.176, 0.8086, 0.8121], ["O", 0.3116, 0.7718, 0.4676], ["Si", 0.305, 0.8471, 0.7253], ["O", 0.7335, 0.5403, 0.8455], ["O", 0.0879, 0.092, 0.5412], ["Si", 0.3503, 0.3166, 0.5891], ["O", 0.5775, 0.9437, 0.8804], ["O", 0.4896, 0.4897, 0.8418], ["O", 0.1423, 0.6258, 0.4391], ["O", 0.118, 0.4921, 0.7083], ["O", 0.3729, 0.4093, 0.5497], ["Si", 0.0625, 0.1752, 0.7887], ["Si", 0.4304, 0.3999, 0.6793], ["Si", 0.8485, 0.6151, 0.7442], ["O", 0.2927, 0.5625, 0.8866], ["O", 0.8063, 0.3174, 0.8221], ["O", 0.3072, 0.3475, 0.7026], ["O", 0.8626, 0.7663, 0.622], ["O", 0.12, 0.6402, 0.0025], ["O", 0.9199, 0.1464, 0.7785], ["O", 0.0106, 0.4675, 0.829], ["Si", 0.1181, 0.2477, 0.6296], ["O", 0.7349, 0.716, 0.4712], ["O", 0.9517, 0.596, 0.4825], ["O", 0.4691, 0.8015, 0.948], ["O", 0.377, 0.9767, 0.723], ["O", 0.2411, 0.4839, 0.9605], ["O", 0.2684, 0.967, 0.5121], ["O", 0.5413, 0.0392, 0.6142], ["Si", 0.7856, 0.2041, 0.7918], ["O", 0.0745, 0.7101, 0.6707], ["Si", 0.8812, 0.9008, 0.6411], ["O", 0.9085, 0.7669, 0.8787], ["O", 0.8063, 0.2048, 0.9204], ["Si", 0.5066, 0.7159, 0.5714], ["O", 0.2049, 0.335, 0.603], ["O", 0.3665, 0.793, 0.7674], ["O", 0.0339, 0.4161, 0.4284], ["O", 0.9661, 0.7111, 0.7427], ["Si", 0.1628, 0.0549, 0.9111], ["O", 0.6391, 0.7662, 0.5872], ["O", 0.8319, 0.9955, 0.8774], ["O", 0.9512, 0.902, 0.6857], ["O", 0.8314, 0.6302, 0.94], ["O", 0.3082, 0.608, 0.8077], ["O", 0.6227, 0.1159, 0.4427], ["Si", 0.1115, 0.3726, 0.8466], ["Si", 0.1793, 0.516, 0.9154], ["O", 0.8135, 0.9927, 0.9587], ["O", 0.6179, 0.6223, 0.9808], ["O", 0.5385, 0.5819, 0.5527], ["Si", 0.0462, 0.075, 0.5885], ["O", 0.2202, 0.1836, 0.4751], ["O", 0.4838, 0.5126, 0.479], ["O", 0.3341, 0.7626, 0.6844], ["O", 0.1436, 0.0503, 0.7908], ["O", 0.3706, 0.1769, 0.5751], ["O", 0.8797, 0.8768, 0.4401], ["O", 0.1278, 0.3883, 0.897], ["Si", 0.8604, 0.8768, 0.8482], ["O", 0.5937, 0.8986, 0.7563], ["O", 0.0588, 0.008, 0.4679], ["O", 0.1254, 0.1565, 0.9949], ["O", 0.3637, 0.3527, 0.4418], ["O", 0.4425, 0.8077, 0.5373], ["O", 0.5484, 0.3549, 0.705], ["O", 0.5944, 0.3485, 0.5296], ["Si", 0.7367, 0.3567, 0.5145], ["O", 0.2512, 0.3924, 0.8274], ["O", 0.9857, 0.7965, 0.9597], ["O", 0.4315, 0.3491, 0.6306], ["Si", 0.1131, 0.9369, 0.8232], ["Si", 0.5987, 0.5937, 0.8437], ["O", 0.9575, 0.9694, 0.6025], ["Si", 0.6193, 0.229, 0.7168], ["O", 0.4163, 0.7043, 0.6109], ["Si", 0.8147, 0.6216, 0.4999], ["O", 0.9654, 0.3314, 0.9635], ["O", 0.6253, 0.124, 0.9866], ["Si", 0.3126, 0.7535, 0.8133], ["O", 0.4493, 0.0243, 0.8066], ["Ge", 0.3857, 0.0236, 0.5977], ["Si", 0.8349, 0.2737, 0.5991], ["O", 0.5846, 0.6762, 0.8865], ["Si", 0.376, 0.8722, 0.4973], ["O", 0.9687, 0.9141, 0.8166], ["Si", 0.851, 0.4976, 0.6505], ["O", 0.6612, 0.1707, 0.6724], ["O", 0.7504, 0.9641, 0.6462], ["O", 0.4415, 0.5481, 0.6773], ["O", 0.8271, 0.6688, 0.5474], ["O", 0.2188, 0.9792, 0.9526], ["Si", 0.1049, 0.5686, 0.6639], ["O", 0.4762, 0.9506, 0.4716], ["O", 0.2352, 0.5723, 0.6393], ["O", 0.8396, 0.5425, 0.6981], ["O", 0.9953, 0.5092, 0.6353], ["O", 0.1547, 0.1027, 0.6225], ["O", 0.7761, 0.2607, 0.4782], ["Ge", 0.4984, 0.809, 0.8923], ["O", 0.0701, 0.6164, 0.9152], ["O", 0.3757, 0.8014, 0.8566], ["Si", 0.6615, 0.7856, 0.7805], ["O", 0.0184, 0.0879, 0.9222], ["O", 0.7541, 0.5633, 0.6185], ["O", 0.983, 0.2187, 0.6016], ["O", 0.5291, 0.1362, 0.7398], ["Si", 0.035, 0.7978, 0.7095], ["Si", 0.3576, 0.6489, 0.6535], ["O", 0.7338, 0.7111, 0.7441], ["O", 0.7461, 0.4175, 0.9609], ["Si", 0.6694, 0.0813, 0.633]]}, "definitions": "The barrier for holes is the channel's valence edge less the insulator's, and that for electrons is the insulator's conduction edge less the channel's. By our own rule, the glass's valence edge passes over one filled level for every 20 anions, which in oxides usually puts it 0.2 to 0.7 eV under the highest, and with nitrogen can put it further. Its conduction edge passes over up to as many empty levels that are spread over fewer than ten atoms.", "notes_on_the_results": {"why_null": "Most of this design's stacks have no gap, so charge can cross their interfaces and pin the line-up. The mean barriers are left null, as are those of each stack with no gap."}, "run_times": ["r²SCAN and HSE06 on the channel's crystal in our DFT code (8 atoms): 26 s on 16 vCPUs (Intel Xeon).", "melt, quench and vibrations of the glass with PET-MAD, 6 runs (117 atoms): 914 to 1,904 s each on 4 vCPUs (AMD EPYC, Intel Xeon).", "r²SCAN relaxation of the glass in our DFT code, 6 runs (117 atoms): 102 to 720 s each on 16 vCPUs (AMD EPYC, Intel Xeon).", "levels of the glass in our DFT code, once with HSE06 and twice with dielectric-dependent PBE0, 6 runs (117 atoms): 226 to 558 s each on 16 vCPUs (AMD EPYC, Intel Xeon).", "melt and quench of the insulator on the channel with PET-MAD, 10 runs (230 atoms): 551 to 1,317 s each on 16 vCPUs (AMD EPYC, Intel Xeon).", "r²SCAN relaxation of the stack in our DFT code, 10 runs (230 atoms): 90 to 195 s each on 16 vCPUs (AMD EPYC, Intel Xeon)."]}